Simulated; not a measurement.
{"formula": "Rb2PdF4", "space_group": "P4/mmm", "property": "lattice thermal conductivity", "of": {"temperature_K": 600}, "method": {"name": "the phonons' Boltzmann equation with three-phonon, four-phonon and isotope scattering, and wave-like tunnelling between branches, on forces from r²SCAN", "program": "The DFT code, phono3py 4.13 and FourPhonon 1.3, with our own scripts for the force constants", "known_error": "In our tests near 300 K, some in PBEsol, crystals that were too anharmonic for this method or had imaginary modes came out at 0.3 to 4 times the measured value."}, "notes": ["The crystal is taken as perfectly ordered, and any mixing of its elements on one kind of site, as in a solid solution, would usually lower the conductivity, and greatly if their masses differ widely.", "Wavevectors q are in the reciprocal axes of the conventional cell.", "The remaining notes are on the crystal's structure and ground state.", "In our tests on compounds of Rh, Ir, Pd, Pt or Au with oxygen or a halogen, the gap in r²SCAN was typically 30 to 50% narrower than HSE06's, which may itself be too wide."], "caution": "Some of these results are doubtful; see the notes after them.", "structure": {"cell": {"a": 6.313, "c": 3.664}, "sites": [["Rb", "2e", 0, 0.5, 0.5], ["Pd", "1a", 0, 0, 0], ["F", "4j", 0.2207, 0.2207, 0]], "relaxed_in": "r²SCAN", "starting_structure": "a calculated one, made by putting other elements into a structure from the Materials Project or the Crystallography Open Database and relaxing it with the learned potential PET-OMat"}, "values": {"conductivity_W_per_m_K": null}, "ground_state": {"method": "r²SCAN", "program": "dft", "energy_above_hull_meV_per_atom": 0, "magnetic_order": "none"}, "notes_on_the_results": {"notes": ["The conductivity isn't settled, since in displacements as large as thermal motion's at 600 K the cubic forces are 35.1% of the harmonic ones, and we trust force constants of the lattice at rest only up to 30%. The fitted force constants give no imaginary phonon.", "Its phonons' widths are on average 18.2% of their frequencies, counting none as over 100%, where we trust this perturbation theory only up to 8%. Without four-phonon scattering, whose calculated rates are unsure once they are so high, the mean width would be 10.5%. The solution itself came to 0.58 W/(m K), as a mean over directions. That and the figures below may be far off, and count as no values. In our tests, crystals that were too anharmonic mostly came out at 0.4 to 0.9 times their measured conductivities, but CuI at 4 times. The force constants were fitted to the forces in 98 randomly displaced supercells, with Born charges found by perturbation theory with r²SCAN.", "By direction, the solution came to 0.62 W/(m K) in the plane of a and b, and 0.49 along c.", "The heat capacity is 1.93 MJ/(m³ K). In displacements as large as classical thermal motion's, the cubic forces are 35% of the harmonic ones. The strongest bonds set that figure, which says little of a loosely held atom. Over all the modes, most of which carry little heat, the phonons' widths are on average 18.2% of their frequencies, and would be 10.5% without four-phonon scattering. Four-phonon collisions make 31% of the scattering of those that carry the heat.", "Half of the heat is carried by phonons below 36 cm⁻¹, and nine tenths below 101, in a spectrum that reaches 552 and whose widest gap runs from 269 to 442. Half is carried by free paths of over 3.4 nm, in modes that hold 1.5% of the heat capacity. Half is carried by phonons that are faster than 1.6 km/s, and half by those that live longer than 2.0 ps. These medians follow whichever modes still carry the heat, so more scattering can raise them.", "By frequency, in steps of 25 cm⁻¹ from zero, the shares of the heat are 35, 33, 15, 7, 3, 1, 0, 0, 0 and 1%, with 4% above 250. By branch, counted from the lowest at each wavevector, the first 6 carry 20, 28, 30, 4, 4 and 3%, and the other 15 together 12%.", "These are the 8 modes with the largest shares of the heat on this mesh of 1,377 wavevectors, each with its number of equivalent wavevectors, its frequency, speed and lifetime, and their joint share: branch 2 at q = (1/9, 0, 1/17), ×8, 13 cm⁻¹, 1.7 km/s, 30 ps, 6.0%; branch 3 at q = (1/9, 0, 0), ×4, 19 cm⁻¹, 3.1 km/s, 14 ps, 5.6%; branch 3 at q = (0, 0, 1/17), ×2, 16 cm⁻¹, 3.0 km/s, 23 ps, 3.8%; branch 3 at q = (1/9, 0, 1/17), ×8, 24 cm⁻¹, 3.0 km/s, 3.5 ps, 2.2%; branch 3 at q = (1/9, 1/9, 0), ×4, 25 cm⁻¹, 2.9 km/s, 7.0 ps, 2.1%; branch 1 at q = (1/9, 0, 0), ×4, 9 cm⁻¹, 1.6 km/s, 14 ps, 1.5%; branch 3 at q = (1/9, 1/9, 1/17), ×8, 29 cm⁻¹, 2.8 km/s, 2.8 ps, 1.4%; branch 2 at q = (1/9, 1/9, 0), ×4, 16 cm⁻¹, 1.8 km/s, 12 ps, 1.4%. The modes nearest Γ also stand for the longer waves that the mesh misses, so their shares, and those of the lowest frequencies, depend on the mesh. The four-phonon rates are sampled at random, so the lifetime and share of a mode that is scattered mostly that way can be far off.", "It would be 41% higher without four-phonon scattering, the same with one isotope of each element, and the same by relaxation times, which treat every collision as resisting the flow. Tunnelling between modes gives 36% of it, or 0.21 W/(m K), which is left out of the shares of the heat above. Our own correction for the longest sound waves, which phono3py's mesh samples poorly, gives 7% of the conductivity. In grains of 100 nm, whose walls scatter every phonon, it is 0.54 W/(m K), or 93% as much. That includes 0.21 W/(m K) of tunnelling, which was calculated again with the walls' scattering added to the modes' widths. Of the heat in those grains, tunnelling aside, half is carried below 38 cm⁻¹ and nine tenths below 107, and the lowest three branches carry 74%. With tunnelling, the conductivity within such a grain is 0.58 W/(m K) along a, 0.58 along b and 0.45 along c. Tunnelling isn't calculated again for the mean values without four-phonon scattering and with one isotope of each element, but is held at 0.21 W/(m K).", "By the fitted force constants, the lowest optical mode at Γ is 75 cm⁻¹, moving the atoms mostly along c, with 100% of its kinetic energy on Rb; and the lowest mode of the waves that double the cell, at M, is 19 cm⁻¹, moving the atoms mostly perpendicular to c, with 87% of its kinetic energy on Rb and 13% on F. Under 40 cm⁻¹ the fit can be off by tens of cm⁻¹, and can hide a weak instability. A mode can be low because its atoms are heavy, so these shares needn't show which atom is held most loosely.", "At 600 K its phonons are strongly damped. Heat then also shifts their frequencies, which is left out, and can change the value by a third or more.", "A separate calculation of its harmonic spectrum, by frozen waves, found no imaginary mode at its own wavevectors."]}, "run_times": {"this_property": ["Drawing of randomly displaced supercells: 1 s on 4 vCPUs (Intel Xeon).", "r²SCAN single point, 102 runs: from 6 s (21 atoms, 2×2×2 k-mesh) to 34 s (35 atoms, 2×2×2 k-mesh) on 4 vCPUs, summing to 28 min.", "r²SCAN DFPT permittivity and Born charges with their ground state (7 atoms, 90 k-points, further k-points of its own for the field's response): 29 s on 4 vCPUs (Intel Xeon).", "phono3py and FourPhonon, phonon Boltzmann transport with three-phonon scattering and randomly sampled four-phonon processes, after a fit of force constants to given forces (7 atoms, 1,377 three-phonon q-points): 2.5 min on 16 vCPUs (AMD EPYC).", "Together these used 2.5 vCPU-hours."]}}